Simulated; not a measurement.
{"formula": "C2H6ClN3OS", "space_group": "P2_1/c", "property": "refractive index and optical absorption", "method": {"name": "r²SCAN+rVV10 by independent particles, moved to HSE06's gap, without excitons, local fields, phonons or spin–orbit coupling", "program": "dft", "known_error": "In our tests on three crystals of molecules or rare-gas atoms the refractive index was 6 to 9% too high, partly because their relaxed cells are denser than the measured ones."}, "notes": ["Local fields, which are strong in a molecule or a molecular ion, would lower the index most along its bonds, and can halve the birefringence, though they hardly changed a carbonate's.", "The onsets rest on HSE06's gap, which is too narrow in such crystals, and leave out excitons, which lower a real edge and so take back much of that error, or reverse it. In our two tests, that gap lay 0.3 and 0.4 eV above the measured edge of absorption.", "Coordinates of k are in the reciprocal axes of the conventional cell.", "The remaining notes are on the crystal's structure and ground state.", "In a crystal of molecules, the gap in r²SCAN+rVV10 was typically 35 to 45% narrower than by G₀W₀ in our tests."], "values": {"refractive_index_at_long_wavelengths": 1.76, "electronic_permittivity": 3.1, "refractive_index_at_589_nm": 1.79, "refractive_index_at_589_nm_by_polarisation": {"at 25° from a": 1.74, "along b": 1.76, "at 32° from c": 1.88}, "birefringence_at_long_wavelengths": 0.137, "birefringence_at_589_nm": 0.148, "abbe_number": 31, "onset_of_direct_absorption_at_1_per_μm_eV": 4.9, "onset_above_band_gap_eV": 0.1, "onset_of_direct_absorption_at_10_per_μm_eV": 5.12, "direct_absorption_at_589_nm_per_μm": 0, "efficiency_of_an_ideal_solar_cell_0.5_μm_thick_by_direct_absorption_percent": 0.0}, "structure": {"cell": {"a": 4.923, "b": 8.693, "c": 14.036, "beta": 97.53}, "sites": [["C", "4e", 0.0176, 0.211, 0.0517], ["C", "4e", 0.1296, 0.5339, 0.334], ["H", "4e", 0.0442, 0.1727, 0.429], ["H", "4e", 0.1592, 0.0344, 0.7718], ["H", "4e", 0.2932, 0.1259, 0.5278], ["H", "4e", 0.3155, 0.6394, 0.5453], ["H", "4e", 0.3321, 0.6912, 0.7203], ["H", "4e", 0.407, 0.6618, 0.1639], ["O", "4e", 0.2937, 0.745, 0.6589], ["N", "4e", 0.1278, 0.1883, 0.4984], ["N", "4e", 0.2075, 0.6284, 0.4777], ["N", "4e", 0.2932, 0.529, 0.4133], ["S", "4e", 0.1441, 0.1602, 0.1681], ["Cl", "4e", 0.3942, 0.5509, 0.8509]], "relaxed_in": "r²SCAN+rVV10", "starting_structure": "a measured one from the Crystallography Open Database"}, "ground_state": {"method": "r²SCAN+rVV10", "program": "dft", "energy_above_hull_meV_per_atom": 189, "magnetic_order": "none"}, "notes_on_the_results": {"notes": ["Every transition is moved up by 0.96 eV, which makes the least direct gap 4.90 eV, as in HSE06. The band gap in HSE06 is 4.79 eV, and without phonons nothing is absorbed between the two.", "The transition across r²SCAN+rVV10's least direct gap, at the zone-boundary point k = (0.5, 0, 0), is weak: its Kane energy 2|p|²/m is 0.70 eV, as a mean over polarisations. That is summed over the 2 transitions within about 0.03 eV of the lowest. The first transition at that point whose mean Kane energy is 1 eV or more lies 0.85 eV higher.", "Some polarisation reaches 1 per μm at 4.90 eV, and at 5.07 eV all of them do, a spread of 0.17 eV. The first polarisation lies at 31° from c and the last at 20° from a, 86° apart.", "Up to 12 eV, the mean ε₂, smoothed by 0.1 eV, has peaks of 2.4 at 6.0 eV, 3.1 at 6.9 eV, 2.9 at 8.3 eV and 2.9 at 10.8 eV."]}, "run_times": {"this_property": ["HSE06 single point with band energies (56 atoms, 18 k-points, bands at 7 k-points): 29 s on 32 vCPUs (Intel Xeon).", "r²SCAN+rVV10 single point with independent-particle optics (56 atoms, 36 k-points, 18-point k-mesh for the optics, 237 bands, k·p interpolation between the k-points): 60 s on 16 vCPUs (Intel Xeon).", "r²SCAN+rVV10 single point with independent-particle optics (56 atoms, 36 k-points, 1 k-point for the optics, 87 empty bands): 31 s on 16 vCPUs (Intel Xeon).", "Together these used 40 vCPU-minutes."]}}